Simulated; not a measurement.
{"formula": "Zn2SiO4", "space_group": "I-42d", "property": "point defect", "of": {"defect": "Si on Zn's site"}, "method": {"name": "DD-RSH-CAM supercell at one k-point, with the atoms held where r²SCAN left them after a search in PBEsol, and corrected for its size", "program": "VASP 6.6.1, with our DFT code for the band gap and the permittivities, and pydefect 0.10.1 for the correction", "known_error": "This sort of defect wasn't checked systematically, but donors' levels deeper than 0.1 eV were 0.4 eV from measured ones on average, and anion vacancies' 0.2 eV."}, "notes": ["Charges from +2 to 0 were calculated, in a supercell of 56 atoms whose images lie 9.5 Å apart. There, at one mean-value k-point, away from Γ, VASP relaxed nine defect structures with PBEsol, and then, with r²SCAN, the best at each charge that the defect held. A relaxation stops, often at its first step in the second functional, once it is predicted to gain under 4 meV more in the first or 8 meV in the second, and that gain is counted. One that runs out of steps may have up to 50 meV left. The size correction (after Kumagai and Oba) uses a static permittivity of 8.8 to 9.0 by axis.", "Only the nearest neighbours are listed, so longer bonds may be left out.", "In our tests on nine oxides of Zn, Cd or main-group metals, DD-RSH-CAM's gap was always wider than the measured one, by 0.7 eV on average. So this gap may be too wide, and levels may lie nearer one edge or both than is given.", "The remaining notes are on the crystal's structure and ground state.", "The measured crystal that matches it was made under high pressure, and may be only metastable at normal pressure.", "A real form can lie above another if it is made at high pressure or temperature. DFT can also misrank two forms, as r²SCAN puts rutile above anatase, and hcp Co above bcc.", "The gap in r²SCAN is typically 20 to 30% too narrow, by our tests."], "caution": "Some of these results are doubtful; see the notes after them.", "structure": {"cell": {"a": 7.013, "c": 6.441}, "sites": [["Zn", "8d", 0.3438, 0.25, 0.125], ["Si", "4a", 0, 0, 0], ["O", "16e", 0.0151, 0.693, 0.3921]], "relaxed_in": "r²SCAN", "starting_structure": "a measured one from the Crystallography Open Database"}, "values": {"host_band_gap_eV": 6.82, "stable_charges": [2, 0], "further_charges_may_be_stable": true, "transition_levels": [{"charges": "+2/0", "above_valence_band_eV": 6.19, "below_conduction_band_eV": 0.62}]}, "ground_state": {"method": "r²SCAN", "program": "our DFT code", "energy_above_hull_meV_per_atom": 16, "magnetic_order": "none"}, "notes_on_the_results": {"notes": ["VASP then ran DD-RSH-CAM on three of the defect's structures and on the perfect cell, with the atoms held. Those are the states that were stable in r²SCAN or might become so, and the hybrid hasn't tested any other charge. The valence-band top is the perfect cell's highest level, moved by r²SCAN's step from its k-point to the true top, and the gap of 6.8 eV is DD-RSH-CAM's by our DFT code. DD-RSH-CAM's share of exact exchange falls from 100% at short range to 31% at long range, which is the inverse of the crystal's electronic permittivity, and is half way between at 0.3 Å.", "As the Fermi level rises through the gap, the defect's charge goes from +2 to 0. (+2/0) lies 6.19 eV above the valence-band top and 0.62 eV below the conduction-band bottom. It takes more than one electron at once, but there the charge +1 lies 0.03 eV higher, so near that a negative U isn't shown. No negative state was found to be stable in the gap.", "Counting from the valence-band top, the study from r²SCAN's energies, in HSE06's gap of 4.7 eV, has (+2/+1) shallow, about 0.24 eV from the conduction-band bottom by a hydrogen-like model; (+1/0) at 4.57 eV. That puts (+1/0) 0.17 eV below HSE06's conduction-band bottom.", "At a charge of +2, it has 4 O at 1.67 Å, where Zn had 4 O at 1.96 Å. At a charge of 0, it has 4 O at 1.77 to 1.88 Å, where Zn had 4 O at 1.96 Å, and lies 0.4 Å off the site.", "At a charge of +1, DD-RSH-CAM leaves a force of 1.2 eV/Å, net of any in the perfect cell, on an atom of a localised state that misses being stable by 0.03 eV, so that state might gain up to some tenths of an eV by relaxing.", "No run was made at a negative charge, since the search stops where PBEsol shows no level of the defect's own for more electrons, so such a state isn't ruled out.", "The remaining notes are on the crystal's structure and ground state.", "The crystal lies 16 meV per atom above another structure of this formula, a measured one (COD 9007627) in space group R-3."]}, "run_times": {"this_property": ["Our DFT code, r²SCAN DFPT permittivity and Born charges with their ground state (14 atoms, 4×4×4 k-mesh, further k-points of its own for the field's response): 10 s on 16 vCPUs (AMD EPYC).", "Our DFT code, RPA@r²SCAN dielectric matrix at one q-point with its ground state (14 atoms, 4 k-points, 661 empty bands, 150 eV screening cutoff): 16 s on 16 vCPUs (AMD EPYC).", "Our DFT code, DD-RSH-CAM single point (14 atoms, 32 k-points): 24 s on 16 vCPUs (AMD EPYC).", "Our DFT code, DD-RSH-CAM's screened stand-in single point with band energies (14 atoms, 32 k-points, bands at 1 k-point): 30 s on 16 vCPUs (AMD EPYC).", "Our DFT code, r²SCAN single point (14 atoms, 4×4×4 k-mesh): 8 s on 4 vCPUs (AMD EPYC).", "Our DFT code, HSE06 single point with band energies (14 atoms, 32 k-points, bands at 1 k-point): 18 s on 16 vCPUs (AMD EPYC).", "Our DFT code, r²SCAN single point with band energies (14 atoms, 5×5×5 k-mesh, bands at 4 k-points): 11 s on 4 vCPUs (AMD EPYC).", "Our DFT code, r²SCAN DFPT Γ-point phonons, permittivity and Born charges with their ground state (14 atoms, 4×4×4 k-mesh, further k-points of its own for the field's response): 22 s on 16 vCPUs (AMD EPYC).", "pydefect, finite-size charge corrections, 7 runs: 2 to 3 s each on 4 vCPUs, summing to 16 s.", "Its runs, timed or not, include those on the perfect crystal, and the semilocal search for the defect's structures."]}}